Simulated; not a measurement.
{"property": "binding energies and charge levels of a defect pair", "host": "bixbyite In₂O₃", "formula": "In2O3", "space_group": "Ia-3", "defect": "Hf on a site of In next to Mg on a site of In", "symbol": "Hf_In–Mg_In", "method": "The defects' values and the gaps are calculated by DFT, and not measured. The main ones are the hybrid HSE06's, with PBE0's and r²SCAN's beside them where those were obtained. The program is the DFT code (and for some runs version 0.2.0), a plane-wave PAW code, at 420 eV, with one mean-value k-point in each supercell. In every functional the cell is held at r²SCAN's lattice, and the host's sites and the distances between them are r²SCAN's. At each charge r²SCAN relaxed many starts in the small cell (sites, bonds made or broken, spins and random moves), and the best of those in the main cell. HSE06 then relaxed the best few at the charges that might be stable, with further starts where a carrier might settle on one atom. PBE0, whose gap is wider, relaxed HSE06's lowest states again. Charged cells have Kumagai and Oba's correction (Phys. Rev. B 89, 195205), by our own code, with the static permittivity. Band edges are the perfect crystal's in the same functional, a hybrid's from a coarse mesh plus r²SCAN's change to a fine one, and they aren't shifted to the measured gap. As a check of the size, r²SCAN's lowest structures were relaxed again in the large cell. There is no spin–orbit coupling, dispersion term or vibrational energy. Each run's spin is collinear and fixed. Open shells with no net spin were tried only on dangling bonds in a covalent crystal, or where some moments had turned over by themselves. Holes on separate anions were mostly tried only with parallel spins, so their net spin is undecided.", "known_error": "Against 60 measured levels of pairs, most of them in Si and none a deep one in an oxide, this method's HSE06 missed by 0.09 eV on average and by at most 0.42, so close levels or spins may be in the wrong order, and 14 of the 60 came out metastable or at or beyond a band's edge. Against 18 measured binding energies HSE06 missed by 0.21 eV on average and by at most 0.74, nearly always binding too strongly. Other functionals' values weren't checked against measurements. Levels in wide-gap oxides and nitrides are probably less sure, since they move with the share of exact exchange. The large cell moved about 95% of r²SCAN's levels and bindings by 0.09 eV or less, though it tends to move a layered host's further. Searching 61 defects again, with three times the random moves, found a lower state in HSE06 for 5 of them, by 0.2 to 0.5 eV, and at 7 of 183 stable charges.", "definitions": "The two parts are nearest neighbours of their kinds of site, and an interstitial lies beside its partner or on an atom beside it. A binding energy is the separate parts' energy less the pair's, so it's positive where they attract. At a fixed charge the parts share it in the cheapest way that their counted states allow, which may leave a hole (h⁺) or an electron (e⁻) to the crystal. At a given Fermi level each has its own stable charge, and electrons come and go at that level. A neutral defect is the lowest of its neutral state and its charged ones with their carriers given to the crystal, at the band's edge or self-trapped. Each charge has the lowest sites, shape and spin that were found for it, so a level may join states on unlike sites. Levels are thermodynamic. Stable charges, structures and unlabelled values are HSE06's. A level at or just beyond an edge is of a localised state, and may lie inside the real gap, above all where HSE06's is too narrow. Another functional's values are for the same charges, from its own valence band, and may lie outside its own gap. They're left out where no such state was obtained in it, or its lowest isn't counted. A state isn't counted if a carrier has over 30% of its weight spread on the far half of the atoms, so shallow, hydrogen-like levels are missing, and such a donor or acceptor shows as charged across the gap. Nor is one in which the host breaks down at an extreme charge, by joining its anions with more holes than the parts bring or by further atoms leaving their sites, though most that have a milder charge's shape do count, as do most pairs with v_O at +2. Such states weren't searched in full. A state's energy is its cell's less the perfect cell's, with its electrons exchanged at the valence band's top and no reservoir for its atoms. Its nearest atoms are in Å from its middle. An atom's moment is the spin in its share of the cell, which can be a neighbour's dangling bond's. A small v is a vacancy.", "notes_with_values_in_HSE06_unless_they_name_another_method": ["Some of these results are doubtful; see the notes after them."], "band_gap_eV": {"HSE06": 2.6, "PBE0": 3.3, "r2SCAN": 1.66}, "binding_energies": {"at_fixed_charge": [{"reaction": "Hf_In(+1) + Mg_In(0) → Hf_In–Mg_In(+1)", "binding_eV": {"HSE06": 0.12, "PBE0": 0.13, "r2SCAN": 0.2}}, {"reaction": "Hf_In(+1) + Mg_In(-1) → Hf_In–Mg_In(0)", "binding_eV": {"HSE06": 0.48, "PBE0": 0.48, "r2SCAN": 0.48, "r2SCAN_in_the_large_cell": 0.47}}], "by_fermi_level_in_HSE06": [{"fermi_level": "the host's own trapped hole's", "reaction": "Hf_In(+1) + Mg_In(+1) + e⁻ → Hf_In–Mg_In(+1)", "doubt": "Undecided, since in HSE06 it would move by -1.6 eV with the rearranged states that aren't counted.", "binding_eV": {"HSE06": -0.12}}, {"fermi_level": "mid-gap", "reaction": "Hf_In(+1) + Mg_In(-1) → Hf_In–Mg_In(0)", "binding_eV": {"HSE06": 0.48}}, {"fermi_level": "the conduction band's bottom", "reaction": "Hf_In(+1) + Mg_In(-1) → Hf_In–Mg_In(0)", "binding_eV": {"HSE06": 0.48}}], "between_neutral_defects_in_HSE06": {"binding_eV": {"HSE06": 2.32}, "with_their_carriers_in_the_crystal": ["Hf_In(+1)"]}}, "stable_charges_in_HSE06": [1, 0], "charge_transition_levels": [{"transition": "(+1/0)", "above_valence_band_eV": {"HSE06": 0.41, "PBE0": 0.79, "r2SCAN": -0.06}, "below_conduction_band_in_HSE06_eV": 2.2}], "parts_alone": {"Hf_In": {"stable_charges_in_HSE06": [1], "charge_transition_levels": []}, "Mg_In": {"stable_charges_in_HSE06": [1, 0, -1], "charge_transition_levels": [{"transition": "(+1/0)", "above_valence_band_eV": {"HSE06": 0.36, "PBE0": 0.74, "r2SCAN": -0.05, "r2SCAN_in_the_large_cell": -0.04}, "below_conduction_band_in_HSE06_eV": 2.25}, {"transition": "(0/-1)", "above_valence_band_eV": {"HSE06": 0.76, "PBE0": 1.14, "r2SCAN": 0.22, "r2SCAN_in_the_large_cell": 0.22}, "below_conduction_band_in_HSE06_eV": 1.84}]}}, "states": [{"method": "HSE06", "charge": 1, "stable_for_fermi_levels_eV": [0.0, 0.41], "net_spin_μB": 1, "structure": "One Hf lies on a 6-fold site of In, with 6 O at 2.05 to 2.18 Å. One Mg lies on a 6-fold site of In, with 6 O at 2.12 to 2.20 Å. Those two atoms are 3.25 Å apart. Its largest moments, in μB, are 0.79 on O.", "energy_eV": {"HSE06": -6450.295}, "of_which_Kumagai_Oba_correction_eV": 0.116, "nearest_atoms": ["Hf 1.07 0.02 -1.23", "Mg -1.07 -0.02 1.23", "O 0.38 1.29 0.23", "O 2.61 -0.88 -0.19", "O 2.60 0.94 -2.33", "O 0.39 -1.25 -2.77", "O -0.10 -1.36 -0.10", "O -2.49 -1.21 2.25", "O 0.25 -0.92 2.67", "O -2.42 0.99 -0.13", "O -0.10 1.42 -2.44", "O -1.87 1.56 2.49"], "next_state_found": {"method": "HSE06", "higher_by_eV": {"HSE06": 0.08}, "net_spin_μB": 1, "structure": "One Hf lies on a 6-fold site of In, with 6 O at 2.06 to 2.14 Å. One Mg lies on a 6-fold site of In, with 6 O at 2.08 to 2.27 Å. Those two atoms are 3.25 Å apart. Its largest moments, in μB, are 0.76 on O and 0.16 on O."}}, {"method": "HSE06", "charge": 0, "stable_for_fermi_levels_eV": [0.41, 2.6], "net_spin_μB": 0, "structure": "One Hf lies on a 6-fold site of In, with 6 O at 2.05 to 2.18 Å. One Mg lies on a 6-fold site of In, with 6 O at 2.12 to 2.26 Å. Those two atoms are 3.33 Å apart.", "energy_eV": {"HSE06": -6449.889}, "of_which_Kumagai_Oba_correction_eV": 0, "nearest_atoms": ["Hf 1.09 0.01 -1.26", "Mg -1.09 -0.01 1.26", "O 0.43 1.29 0.19", "O 2.64 -0.90 -0.24", "O 2.62 0.92 -2.37", "O -2.46 -1.33 2.18", "O -0.07 -1.38 -0.15", "O 0.42 -1.27 -2.81", "O -2.00 1.41 2.57", "O 0.28 -0.94 2.62", "O -2.37 0.96 -0.17", "O -0.07 1.40 -2.48"], "next_state_found": {"method": "HSE06", "higher_by_eV": {"HSE06": 0.05}, "net_spin_μB": 0, "structure": "One Hf lies on a 6-fold site of In, with 6 O at 2.04 to 2.18 Å. One Mg lies on a 6-fold site of In, with 6 O at 2.06 to 2.34 Å. Those two atoms are 3.35 Å apart."}}], "search": {"charges_tried": [-2, -1, 0, 1, 2], "r2SCAN_relaxations_in_the_small_cell": 194, "r2SCAN_relaxations_in_the_main_cell": 13, "HSE06_relaxations": 13}, "host_crystal": {"lattice": "relaxed in r²SCAN", "primitive_cell_Å": ["5.0785 5.0785 5.0785", "5.0785 -5.0785 -5.0785", "-5.0785 5.0785 -5.0785"], "atoms_Å": ["In 0.0000 0.0000 0.0000", "In 0.0000 5.0785 0.0000", "In 0.0000 0.0000 -5.0785", "In 5.0785 0.0000 0.0000", "In -2.1945 5.0785 -2.5393", "In 7.2731 0.0000 -2.5393", "In 2.1945 0.0000 -2.5393", "In 2.8840 5.0785 -2.5393", "In 2.5393 2.8840 0.0000", "In 2.5393 2.1945 -5.0785", "In 7.6178 2.1945 0.0000", "In -2.5393 2.8840 -5.0785", "In 0.0000 2.5393 -7.2731", "In 5.0785 2.5393 2.1945", "In 5.0785 2.5393 -2.8840", "In 0.0000 2.5393 -2.1945", "O 0.9685 1.4232 -3.7361", "O 4.1100 3.6553 -1.3424", "O -0.9685 3.6553 -3.7361", "O 6.0471 1.4232 -1.3424", "O 0.9685 8.7339 -1.3424", "O 4.1100 -3.6553 -3.7361", "O -0.9685 6.5017 -1.3424", "O 6.0471 -1.4232 -3.7361", "O 1.3424 6.0471 -3.6553", "O 3.7361 -0.9685 -1.4232", "O 1.3424 4.1100 -1.4232", "O 3.7361 0.9685 -3.6553", "O 3.7361 6.0471 3.6553", "O 1.3424 -0.9685 -8.7339", "O 3.7361 4.1100 1.4232", "O 1.3424 0.9685 -6.5017", "O 1.4232 6.4210 0.9685", "O 3.6553 -1.3424 -6.0471", "O 3.6553 6.4210 -0.9685", "O 1.4232 -1.3424 -4.1100", "O 3.6553 3.7361 -4.1100", "O 1.4232 1.3424 -0.9685", "O 1.4232 3.7361 -6.0471", "O 3.6553 1.3424 0.9685"], "static_permittivity_in_r2SCAN_xx_yy_zz": [10.5, 10.5, 10.5], "supercells": {"small": {"atoms": 80, "nearest_image_Å": 10.2}, "main": {"atoms": 160, "nearest_image_Å": 14.4, "matrix": [[-1, 1, 0], [-1, -1, -2], [-1, -2, -1]], "k_point": [-0.02, 0.52, -0.25]}, "large": {"atoms": 320, "nearest_image_Å": 17.6}}}, "notes_on_the_results": {"notes_with_values_in_HSE06_unless_they_name_another_method": ["Mg_In(+1) has a state in which atoms of the host have joined or left their sites to take the further holes, which isn't counted. It would lie under the less positive charges for a Fermi level below 1.19 eV. The state that is given lies 1.26 eV above it.", "Mg_In(+2) has a state in which atoms of the host have joined or left their sites to take the further holes, which isn't counted. It would lie under the less positive charges for a Fermi level below 0.95 eV.", "In HSE06 the host traps a hole by itself, 0.11 eV from the band's edge, so a further one that a defect holds no more than 0.05 eV deeper isn't counted."]}, "run_times": ["search of many r²SCAN relaxations, four at a time, in the small cell, 8 runs (80 atoms): 310 to 1,384 s each on 16 vCPUs (AMD EPYC).", "r²SCAN relaxation, in the main cell, 14 runs: 64 to 300 s each on 8 vCPUs (AMD EPYC).", "HSE06 band edges, in the primitive cell (40 atoms): 15 s on 32 vCPUs (AMD EPYC).", "r²SCAN band edges, in the primitive cell, 2 runs (40 atoms): 7 to 12 s each on 32 vCPUs (AMD EPYC).", "HSE06 relaxation, in the main cell, 14 runs: 6 to 44 s each on one H100.", "r²SCAN relaxation, in the large cell: 54 s on 32 vCPUs (AMD EPYC).", "r²SCAN relaxation, in the large cell, 3 runs: 7 to 14 s each on one H100.", "PBE0 relaxation, in the main cell, 4 runs: 7 to 13 s each on one H100.", "PBE0 band edges, in the primitive cell (40 atoms): 12 s on 32 vCPUs (AMD EPYC)."]}